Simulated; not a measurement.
{"formula": "Hf4MoGe3", "space_group": "I4/mcm", "property": "Bader charges", "method": {"name": "r²SCAN, with Bader's analysis of the density", "program": "our DFT code", "known_error": "In our tests on over 100 crystals, our DFT code's and VASP's mean charges of an element differed by 0.01 e in the median, and by about 0.3 e at most, in perchlorates, where our DFT code's match a calculation with all the electrons."}, "notes": ["A Bader charge is not an oxidation state: in a salt it's usually smaller, and in an alloy it also counts how the atoms share the space.", "Our own script averages the atoms' charges, and gives any maximum of the density on a bond between two like atoms of a non-metal or metalloid to those atoms.", "Electrons between the atoms, as in an electride, count as an atom's unless the density has a maximum there.", "The values leave out spin–orbit coupling."], "values": {"mean_charges_e": {"Hf": 1.17, "Mo": 0.01, "Ge": -1.56}, "mean_basin_volumes_Å3": {"Hf": 15.5, "Mo": 17.8, "Ge": 21.1}}, "structure": {"cell": {"a": 10.418, "c": 5.271}, "sites": [["Hf", "16k", 0.0787, 0.22, 0], ["Mo", "4b", 0, 0.5, 0.25], ["Ge", "4a", 0, 0, 0.25], ["Ge", "8h", 0.1576, 0.6576, 0]], "relaxed_in": "r²SCAN", "starting_structure": "a calculated one from the Alexandria database"}, "ground_state": {"method": "r²SCAN", "program": "our DFT code", "energy_above_hull_meV_per_atom": 56, "magnetic_order": "none"}, "run_times": {"this_property": ["Our DFT code, r²SCAN single point with Bader charges (16 atoms, 320 k-points): 2.1 min on 4 vCPUs (Intel Xeon)."]}}